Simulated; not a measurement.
{"formula": "Au9ZnIn2", "space_group": "P-1", "property": "Bader charges", "method": {"name": "r²SCAN, with Bader's analysis of the density", "program": "our DFT code", "known_error": "In our tests on over 100 crystals, our DFT code's and VASP's mean charges of an element differed by 0.01 e in the median, and by about 0.3 e at most, in perchlorates, where our DFT code's match a calculation with all the electrons."}, "notes": ["Sites are numbered by element in the order of the structure's list, and are given only where an element's atoms differ by 0.05 e or more.", "A Bader charge is not an oxidation state: in a salt it's usually smaller, and in an alloy it also counts how the atoms share the space.", "Our own script averages the atoms' charges, and gives any maximum of the density on a bond between two like atoms of a non-metal or metalloid to those atoms.", "Electrons between the atoms, as in an electride, count as an atom's unless the density has a maximum there.", "The values leave out spin–orbit coupling."], "caution": "The crystal's structure or ground state is in some doubt; see the notes after the results.", "structure": {"cell": {"a": 5.269, "b": 6.465, "c": 7.503, "alpha": 72.75, "beta": 73.82, "gamma": 73.08}, "sites": [["Au", "1a", 0, 0, 0], ["Au", "2i", 0.1464, 0.5378, 0.1116], ["Au", "2i", 0.1566, 0.0962, 0.3027], ["Au", "2i", 0.1851, 0.6401, 0.4436], ["Au", "2i", 0.3338, 0.1989, 0.671], ["Zn", "1d", 0.5, 0, 0], ["In", "2i", 0.3933, 0.698, 0.7336]], "relaxed_in": "r²SCAN", "starting_structure": "a calculated one from the Alexandria database"}, "values": {"mean_charges_e": {"Au": -0.27, "Zn": 0.66, "In": 0.9}, "charges_of_unlike_sites_e": {"Au1": -0.3, "Au2": -0.3, "Au3": -0.3, "Au4": -0.21, "Au5": -0.28}, "mean_basin_volumes_Å3": {"Au": 20.2, "Zn": 13.2, "In": 16.7}}, "ground_state": {"method": "r²SCAN", "program": "our DFT code", "energy_above_hull_meV_per_atom": 40, "magnetic_order": "none"}, "notes_on_the_results": {"notes": ["The remaining notes are on the crystal's structure and ground state.", "The crystal's relaxation moved far from the starting structure."]}, "run_times": {"this_property": ["Our DFT code, r²SCAN single point with Bader charges (12 atoms, 384 k-points): 23 s on 16 vCPUs (AMD EPYC)."]}}